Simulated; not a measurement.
{"formula": "LaBiF6", "space_group": "Amm2", "property": "spin–orbit splittings at the band edges", "method": {"name": "r²SCAN with spin–orbit coupling", "program": "dft", "known_error": "In our tests on 11 semiconductors with no atom heavier than tellurium, r²SCAN's split-off energies were typically 5% under the measured ones (in Carrier and Wei, arXiv:cond-mat/0403409), while its gaps are usually too narrow, and its spin splittings have had only one test against measurement (Sakano et al., arXiv:1205.3005)."}, "notes": ["The bands, and so the gap, were made self-consistent with spin–orbit coupling, with no atom moved.", "Coordinates of k are in the reciprocal axes of the conventional cell.", "The remaining notes are on the crystal's structure and ground state.", "Without spin–orbit coupling, the gap in r²SCAN of a compound of Pb, Bi or Po can be far wider than the real one, as it is in PbTe and Bi₂Te₃.", "With spin–orbit coupling a gap in r²SCAN is usually too narrow, so it needn't be nearer the real one than the gap without."], "values": {"r²SCAN_gap_without_the_coupling_eV": 5.62, "r²SCAN_gap_with_the_coupling_eV": 4.63, "valence_top_at": "near k = (0.5, 0.5, 0)", "conduction_bottom_at": "near k = (0.48, 0.04, 1)", "valence_spin_splitting_meV": 16, "conduction_spin_splitting_meV": 48, "conduction_spin_splitting_coefficient_α_eV_Å": 0.35}, "structure": {"cell": {"a": 7.31, "b": 3.891, "c": 7.818}, "sites": [["La", "2a", 0, 0, 0], ["Bi", "2b", 0.5, 0, 0.4684], ["F", "2a", 0, 0, 0.6919], ["F", "2b", 0.5, 0, 0.752], ["F", "4c", 0.1796, 0, 0.3885], ["F", "4c", 0.3282, 0, 0.0594]], "relaxed_in": "r²SCAN", "starting_structure": "a calculated one, made by putting other elements into a structure from the Materials Project or the Crystallography Open Database and relaxing it with the learned potential PET-OMat"}, "ground_state": {"method": "r²SCAN", "program": "dft", "energy_above_hull_meV_per_atom": 22, "magnetic_order": "none"}, "notes_on_the_results": {"notes": ["Without the coupling, neither edge is a threefold level that lies clear of the other bands, so no split-off energy is given.", "Spins at the valence edge: the band's two branches lie 16 meV apart, with their spins along [1 0 0]. The edge is a valley away from the k-points at which time reversal makes them meet, so it has no linear coefficient. Of such points the band comes nearest to the edge at the zone-boundary point k = (0.5, 0, 1), 37 meV lower, near which its branches part by 2αk, with α of 0.11 eV Å along [1 0 0] and next to nothing across it.", "Spins at the conduction edge: the band's two branches lie 48 meV apart. The edge lies 0.070 Å⁻¹ from the zone-boundary point k = (0.5, 0, 1), where time reversal makes them meet, and 9.4 meV lower than the band there. Near that point they part by 2αk, with a linear coefficient α of 0.35 eV Å along [0 1 0], 0.14 along [1 0 0], and next to nothing at right angles to both. The spins turn the opposite way to k as k goes round the point, in Dresselhaus's pattern. Their component along any one axis makes up at most 60% of their squared length, with each direction of k weighted by its splitting squared. Rashba's pattern makes up 1% of the spins' squared length, with the same weights."]}, "run_times": {"this_property": ["r²SCAN+SOC single point with band energies (8 atoms, 108 k-points, with a search for the band edges over many further k-points): 15 s on 16 vCPUs (AMD EPYC)."]}}